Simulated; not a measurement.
{"formula": "Zn3(PO4)2·H2O", "space_group": "P2_1/c", "property": "band gap", "method": {"name": "HSE06, without phonons or spin–orbit coupling, but for the values that name the coupling", "program": "dft", "known_error": "In our tests on crystals other than halides to which it gave 4 to 6 eV, HSE06 missed 14 measured band gaps by 0.4 eV on average, nearly always too narrow, and 28 edges of absorption by as much, either way."}, "structure": {"cell": {"a": 8.703, "b": 4.872, "c": 16.692, "beta": 94.96}, "sites": [["Zn", "4e", 0.0652, 0.2028, 0.3464], ["Zn", "4e", 0.1711, 0.2016, 0.5558], ["Zn", "4e", 0.4195, 0.0083, 0.8194], ["H", "4e", 0.4181, 0.715, 0.0662], ["H", "4e", 0.4311, 0.0468, 0.4071], ["P", "4e", 0.1834, 0.7072, 0.4444], ["P", "4e", 0.2632, 0.0075, 0.2172], ["O", "4e", 0.0365, 0.6475, 0.9031], ["O", "4e", 0.1157, 0.66, 0.7096], ["O", "4e", 0.1378, 0.1011, 0.9515], ["O", "4e", 0.2192, 0.6747, 0.0289], ["O", "4e", 0.242, 0.2322, 0.2826], ["O", "4e", 0.3046, 0.1545, 0.1403], ["O", "4e", 0.316, 0.7445, 0.3929], ["O", "4e", 0.4062, 0.6713, 0.7418], ["O", "4e", 0.4718, 0.232, 0.4174]], "relaxed_in": "r²SCAN", "starting_structure": "a calculated one from the Materials Project"}, "values": {"band_gap_eV": 5.56, "gap_type": "direct", "valence_top_at": "Γ", "conduction_bottom_at": "Γ", "least_direct_gap_eV": 5.56, "band_gap_with_spin_orbit_eV": 5.56}, "ground_state": {"method": "r²SCAN", "program": "dft", "energy_above_hull_meV_per_atom": 0, "band_gap_eV": 4.13, "magnetic_order": "none"}, "notes_on_the_results": {"notes": ["Spin–orbit coupling doesn't change the gap in r²SCAN on this structure, and so is taken not to change HSE06's."]}, "run_times": {"this_property": ["HSE06 single point with band energies (64 atoms, 8 k-points, bands at 4 k-points): 56 s on 16 vCPUs (AMD EPYC).", "r²SCAN+SOC single point with band energies (64 atoms, 12 k-points, with a search for the band edges over many further k-points): 44 s on 16 vCPUs (AMD EPYC).", "Together these used 27 vCPU-minutes.", "Of these, the runs added for a study of the band edges with spin–orbit coupling (methods run: r²SCAN+SOC) used 12 vCPU-minutes.", "A calculation may also rest on runs that weren't added for it."]}}